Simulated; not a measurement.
{"formula": "Zn3GeF8", "space_group": "Cm", "property": "piezoelectric response", "method": {"name": "r²SCAN, from the Berry phases and stresses of strained cells, the Born charges and the vibrations at Γ, at 0 K", "program": "dft", "known_error": "In our tests of r²SCAN on three crystals like wurtzite, d₃₃ was 2 to 20% from the measured one, and a soft crystal's coefficients, or those whose electrons' and atoms' parts largely cancel, can be much further off."}, "notes": ["The remaining notes are on the crystal's structure and ground state.", "The gap of a halide in r²SCAN is typically 25 to 35% too narrow, by our tests."], "structure": {"cell": {"a": 11.859, "b": 4.043, "c": 8.553, "beta": 116.78}, "sites": [["Zn", "2a", 0, 0, 0], ["Zn", "2a", 0.0907, 0, 0.4676], ["Zn", "2a", 0.2743, 0, 0.9261], ["Ge", "2a", 0.3608, 0, 0.4214], ["F", "2a", 0.0947, 0, 0.87], ["F", "2a", 0.1039, 0, 0.2546], ["F", "2a", 0.2372, 0, 0.6773], ["F", "2a", 0.3198, 0, 0.1887], ["F", "2a", 0.4666, 0, 0.9897], ["F", "2a", 0.5437, 0, 0.4758], ["F", "2a", 0.8172, 0, 0.9472], ["F", "2a", 0.9073, 0, 0.4063]], "relaxed_in": "r²SCAN", "starting_structure": "a calculated one from the Alexandria database"}, "values": {"largest_longitudinal_e_C_per_m2": null, "largest_longitudinal_d_pC_per_N": null, "largest_shear_d_pC_per_N": null, "size_of_hydrostatic_d_pC_per_N": null, "largest_longitudinal_g_mV_m_per_N": null, "largest_thickness_coupling_k2_percent": null, "largest_shear_thickness_coupling_k2_percent": null, "largest_clamped_film_e31f_C_per_m2": null, "largest_harvesting_figure_GPa": null, "e_C_per_m2": null, "d_pC_per_N": null}, "ground_state": {"method": "r²SCAN", "program": "dft", "energy_above_hull_meV_per_atom": 109, "magnetic_order": "none"}, "notes_on_the_results": {"notes": ["No reliable coefficients were found. A vibration at Γ is imaginary, at 30i cm⁻¹, so in r²SCAN the crystal would distort, unless zero-point motion or heat holds it. The response to a strain is given only at a minimum. That vibration's kinetic energy is 70% Ge and 26% F. Moving the atoms along the vibration at 30i cm⁻¹ would lower the space group to P1."]}, "run_times": {"this_property": ["r²SCAN DFPT Γ-point phonons, permittivity and Born charges with their ground state (12 atoms, 54 k-points, further k-points of its own for the field's response): 43 s on 16 vCPUs (Intel Xeon)."]}}